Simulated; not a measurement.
{"formula": "Cs2Cu3SnF12", "space_group": "P2_1/c", "property": "magnetic ground state among collinear orders", "method": {"name": "r²SCAN+U (U = 3 eV on Cu)", "program": "dft", "known_error": "It can choose the wrong order, or give one to a crystal that really has none, and on three antiferromagnets of divalent Cu in our tests, r²SCAN with a U made the strongest coupling 1.3 to 1.9 times the measured one. Its competing phases and elements may have used any of our builds. Put on one zero, their energies agreed within 0.13 meV per atom in nine of ten, but about one magnetic run in fifty ended in another state."}, "notes": ["The moments are spins alone, and a site's is that within a sphere whose radius is about 0.4 of its atom's shortest bond.", "A label such as Cu1 counts that element's sites, in the structure's order.", "The values with spin–orbit coupling rest on a further run, with no atom moved and the spins started along c. All the others leave it out.", "In our tests on five chlorides and bromides, the gap in r²SCAN with a U was up to 1.5 eV too narrow. We have tested no fluoride, whose gap may be several eV too narrow."], "caution": "Some of these results are doubtful; see the notes after them.", "values": {"magnetic_order": "antiferromagnetic", "kind_of_order_is_decided_in_this_method": true, "net_moment_μB_per_formula_unit": 0.0, "site_moments_μB": {"Cu1": [0.8, -0.8], "Cu2": [0.8, -0.8], "F3": [0.09, -0.09]}, "with_spin_orbit": {"sizes_of_spin_moments_μB": {"Cu": 0.8}}, "without_it_on_the_same_k_points": {"sizes_of_spin_moments_μB": {"Cu": 0.8}}, "list_of_orders": [{"order": "the ground state's order (spins opposed in none of the Cu1–Cu2 pairs at 3.52 Å, all of the Cu2–Cu2 pairs at 3.55 Å, all of the Cu1–Cu2 pairs at 3.58 Å and all at 7.02 Å)", "energy_meV_per_magnetic_atom": -20}, {"order": "spins opposed in none of the Cu1–Cu2 pairs at 3.52 Å, all of the Cu2–Cu2 pairs at 3.55 Å, all of the Cu1–Cu2 pairs at 3.58 Å and none at 7.02 Å", "energy_meV_per_magnetic_atom": -20}, {"order": "spins opposed in half of the Cu1–Cu2 pairs at 3.52 Å, all of the Cu2–Cu2 pairs at 3.55 Å, half of the Cu1–Cu2 pairs at 3.58 Å and half at 7.02 Å", "energy_meV_per_magnetic_atom": -19.4}, {"order": "spins opposed in all of the Cu1–Cu2 pairs at 3.52 Å, none of the Cu2–Cu2 pairs at 3.55 Å, all of the Cu1–Cu2 pairs at 3.58 Å and all at 7.02 Å", "energy_meV_per_magnetic_atom": -19.1}, {"order": "parallel spins", "energy_meV_per_magnetic_atom": 0}]}, "structure": {"cell": {"a": 7.915, "b": 7.095, "c": 12.308, "beta": 121.62}, "sites": [["Cs", "4e", 0.3239, 0.002, 0.6092], ["Cu", "2a", 0, 0, 0], ["Cu", "4e", 0.0105, 0.2299, 0.257], ["Sn", "2b", 0.5, 0, 0], ["F", "4e", 0.026, 0.7101, 0.6052], ["F", "4e", 0.0529, 0.524, 0.815], ["F", "4e", 0.0836, 0.1757, 0.1355], ["F", "4e", 0.3325, 0.5421, 0.5729], ["F", "4e", 0.3299, 0.6655, 0.3536], ["F", "4e", 0.3481, 0.2258, 0.9054]], "relaxed_in": "r²SCAN+U (U = 3 eV on Cu)", "starting_structure": "a calculated one from the Materials Project"}, "measured": ["The measured magnetic order is antiferromagnetic, in a coplanar 120° pattern with negative vector chirality, at 10 K, by neutron diffraction, on a powder (Matan et al., arXiv:1905.01454, 2019).", "A real order can be non-collinear, or repeat over a longer distance than any of the few arrangements that are calculated."], "ground_state": {"method": "r²SCAN+U", "program": "dft", "energy_above_hull_meV_per_atom": 0}, "notes_on_the_results": {"notes": ["By their coarse meshes of k-points, the list's energies can be several meV off.", "Spins are parallel out to 3.52 Å, and opposed in all of the Cu2–Cu2 pairs at 3.55 Å and in all of the Cu1–Cu2 pairs at 3.59 Å.", "This is the lowest state found from 20 collinear starts. The list's distances and energies, per Cu, are from rougher runs with fewer k-points, on the structure relaxed from parallel spins. With the two compared states relaxed and with the full k-points, this state lies 21 meV per Cu below parallel spins. The list leaves out further states, from −19.4 up.", "By our own fit to the orders' energies, the Cu1–Cu2 pairs at 3.52 Å favour opposed spins, yet this order has them parallel. So a non-collinear order, which this search leaves out, may be lower.", "The electrons with a U may settle in several states, and this is the lowest that a search found in this cell."]}}